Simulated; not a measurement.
{"property": "formation energy and charge levels of a defect in a 2D semiconductor or insulator", "host": "monolayer WSe₂ (2H) under 2% biaxial tension", "formula": "WSe2", "defect": "an adatom of Sb", "symbol": "Sb_ad", "series": ["Adatoms on monolayer WSe₂ under 2% biaxial tension, with what is put in changing", "Sb_ad in monolayer WSe₂, with the biaxial strain changing"], "method": "Plane-wave PAW DFT in our DFT code, on a free-standing monolayer that repeats only in its plane, with no symmetry and no vibrations. r²SCAN+rVV10 made 110 rough relaxations in a cell of 48 sites at one k-point, from different sites, remade bonds, random moves and net spins, and from the lowest neutral shapes among 120 relaxations in a learned potential. The search had no starts from the learned potential PET-MAD. In 3,051 other cases its starts gave a neutral form over 0.1 eV (4% of a typical gap) below the other first starts' in 1.0%, and such a form of another defect in 2.4%. That test covered only neutral states. r²SCAN+rVV10 relaxed the lowest few at each charge in the main cell of 108 sites at Γ, and HSE06, which has no dispersion here, relaxed the lowest few of those, and each charge's shape at the next. r²SCAN+rVV10 also tried HSE06's lowest. rev-vdW-DF2 relaxed only r²SCAN+rVV10's lowest, or failing that HSE06's. Each of these three functionals has its own lattice, which is strained and held. Forces were brought under 0.025 eV/Å. The charges from −2 to +2 were tried. The screened hybrid is a single point on HSE06's structure. It is r²SCAN with a share of exact exchange that follows the sheet's calculated screening, from 6% at short range to 100% at long range. Spin–orbit coupling is only in the values that name it, which are single points with any moment along the normal. Each listed charge's lowest state in the main cell was tested by our DFT code's search for lower electronic states. A charged cell is corrected to a lone defect by our own form of the dielectric-slab correction (after Komsa and others, Phys. Rev. X 4, 031044), with r²SCAN+rVV10's static polarisabilities and the far atoms' potentials.", "lab_check_and_known_error": "This kind missed its lab check for levels, sites and ionisation energies, and passed it for the type of doping. The levels were measured by tunnelling in Mo and W dichalcogenides on substrates, while these sheets are free, and are themselves uncertain by 0.1 to 0.35 eV. With spin–orbit shifts added, HSE06's one-electron levels missed 21 measured depths by 0.30 eV on average (14% of the gap, against a mark of 10%), mostly by being shallower, and ordered 87% of clearly different pairs rightly. Its charge transition levels missed 12 by 0.29 eV (15%), the screened hybrid's by 0.27 (14%), and both ordered only 55% rightly. HSE06 had the measured type of doping in 24 of 26 cases, and the site, shape or spin in 10 of 14, some of them measured on thicker crystals, and two hosts' ionisation energies missed by 3% on average. Before doubtful measurements were set aside those were 25 of 29, 10 of 15 and, for three hosts, 6%. No formation energy was checked against a measurement. In r²SCAN+rVV10, and mostly in Mo and W dichalcogenides, a cell about twice as large moved formation energies and levels by 0.02 eV on average (under 1% of the mean energy or gap), though a shallow carrier's can move by 0.2. In that functional VASP repeated 49 formation energies to 0.02 eV on average (0.7% of their mean size), and 99 levels to under 0.01 eV (0.3% of the gap). In 59 cases from across this kind, a search with three times the starts found an HSE06 state that was over 0.1 eV lower (4% of a typical gap) at 10 of 195 charges, by up to 0.85 eV, though at none in a Mo or W dichalcogenide.", "definitions": "A defect counts as named while its guests stay near their sites and no other atom leaves its own by most of a bond. Other defects of the same atoms, such as swaps, weren't searched in full. Charge transition levels are thermodynamic, between the lowest shapes and spins found at each charge, and include the weakly screened energy of charging a sheet in vacuum. Of the band gaps, only the screened hybrid's and G₀W₀'s have that energy too, so a level just beyond another method's edge (a negative depth) can be inside a free sheet's gap. The screened hybrid's depths can be a few tenths of an eV too large, as its gap is mostly wider than G₀W₀'s and lacks spin–orbit coupling. A substrate or a dielectric would narrow the gap, and make donors and acceptors shallower. A carrier spreads over the cell if its mean weight on the outer half of the atoms is over 60% of that on all. A charge that is only such a carrier isn't counted, and a method that doesn't hold a charge has no value for its levels. A defect that is positive at mid-gap acts as a donor, and one that is negative as an acceptor, while a neutral one may still be a deep trap. There two charges are given where a level lies within 0.1 eV, and a neutral defect's spread carrier counts as given up. The screening length is 2π times the in-plane polarisability. One-electron levels are Kohn–Sham eigenvalues above that method's valence band, aligned by the far atoms with no charge correction. They're among the ten bands on either side of the last filled one, less those that spread over the cell. Without spin or spin–orbit coupling each holds two electrons. HSE06's solid reservoirs have r²SCAN+rVV10's cells, which are scaled to its own minimum unless they hold layers, chains or molecules. In a limit that is rich in one of the host's elements, the monolayer sets the other's, and no further compound is considered. A method in which the monolayer is unstable against its elements has no such limits. Heights count from the bent sheet, and nearest atoms are in Å from the defect's middle, with z along the normal. Moments are Hirshfeld's. A small v is a vacancy.", "notes": ["Sb_ad(0) is counted, in r²SCAN+rVV10 and the runs that start from it, with another shape. There: One Sb lies 3.10 Å beyond the sheet's outer plane of atoms, in a hollow, with 3 Se at 3.66 Å. No covalent bond's length joins the Sb to the sheet.", "At the charge +2, HSE06 didn't hold a further hole at the defect.", "In HSE06 the level to the charge -1 lies well inside the conduction band, and isn't listed.", "At the charge -2, r²SCAN+rVV10 didn't hold a further electron at the defect."], "host_values": {"lattice_constants_Å": {"HSE06": [3.353], "r²SCAN+rVV10": [3.365], "rev-vdW-DF2": [3.37]}, "bonds_in_HSE06_Å": {"W–Se": [2.54]}, "band_gap_eV": {"HSE06": 1.79, "screened hybrid": 2.29, "r²SCAN+rVV10": 1.46, "rev-vdW-DF2": 1.37, "r²SCAN+rVV10 with spin–orbit coupling": 1.17}, "valence_band_from_the_vacuum_eV": {"HSE06": -5.56, "screened hybrid": -5.84, "r²SCAN+rVV10": -5.44, "rev-vdW-DF2": -5.41, "r²SCAN+rVV10 with spin–orbit coupling": -5.17}, "static_screening_length_in_r²SCAN+rVV10_Å": 45.5, "formation_energy_eV_per_formula_unit": {"HSE06": -1.91, "r²SCAN+rVV10": -1.59, "rev-vdW-DF2": -1.45}}, "formation_energy_when_neutral_eV": {"caution": "Some of these results are doubtful; see the notes after them.", "from solid Sb (R-3m)": {"HSE06": 2.45, "r²SCAN+rVV10": 2.54, "rev-vdW-DF2": 2.62}, "notes_on_the_results": {"caution": ["At the charge 0, r²SCAN+rVV10 has another shape or spin than HSE06, and rev-vdW-DF2 starts from that."]}}, "energy_released_as_the_free_neutral_atom_joins_the_sheet_eV": {"HSE06": 0.04, "r²SCAN+rVV10": 0.25, "rev-vdW-DF2": 0.31}, "charge_with_the_Fermi_level_at_mid_gap": {"HSE06": "0", "screened hybrid": "0", "r²SCAN+rVV10": "0", "rev-vdW-DF2": "0"}, "charges_stable_within_the_gap": {"HSE06": [1, 0], "screened hybrid": [1, 0]}, "charge_transition_levels": [{"transition": "(+1/0)", "caution": "Some of these results are doubtful; see the notes after them.", "from_the_vacuum_eV": {"HSE06": -5.3, "screened hybrid": -5.3, "r²SCAN+rVV10": -5.23, "rev-vdW-DF2": -5.23, "r²SCAN+rVV10 with spin–orbit coupling": -5.26}, "above_the_valence_band_eV": {"HSE06": 0.26, "screened hybrid": 0.55, "r²SCAN+rVV10": 0.2, "rev-vdW-DF2": 0.18, "r²SCAN+rVV10 with spin–orbit coupling": -0.09}, "below_the_conduction_band_eV": {"HSE06": 1.53, "screened hybrid": 1.74, "r²SCAN+rVV10": 1.25, "rev-vdW-DF2": 1.19, "r²SCAN+rVV10 with spin–orbit coupling": 1.26}, "notes_on_the_results": {"caution": ["At the charge 0, r²SCAN+rVV10 has another shape or spin than HSE06, and rev-vdW-DF2 starts from that."]}}], "agreement_of_the_methods": "HSE06, r²SCAN+rVV10 and rev-vdW-DF2 agree on the sign of the formation energy from the elements, and span 0.17 eV, or 6% of the largest. HSE06, screened hybrid, r²SCAN+rVV10 and rev-vdW-DF2 agree on its charge at mid-gap. From the vacuum, the 4 functionals' (+1/0) levels span 0.07 eV, or 4% of HSE06's gap.", "states": [{"charge": 1, "method": "HSE06", "net_spin_μB": 2, "structure": "One Sb lies 2.52 Å beyond the sheet's outer plane of atoms, in line with a site of Se along the normal, with 1 Se at 2.61 Å.", "largest_moments_μB": ["Sb 1.76"], "Bader_charges_e": ["Sb +0.53"], "one_electron_levels_in_the_gap_eV": {"HSE06": ["1.47: up, empty, 43% on Sb, 30% on Se, 27% on W", "0.97 (×2): down, empty, 74% on Sb, 15% on Se, 11% on W"], "r²SCAN+rVV10 with spin–orbit coupling": ["0.22: empty", "0.60: empty", "0.97: empty"]}, "charge_correction_eV": 0.86, "nearest_atoms": ["Sb 0.00 0.00 4.16", "Se 0.00 0.02 1.55", "Se 1.69 -2.91 1.65", "Se -1.69 -2.91 1.65", "Se 3.38 0.02 1.65", "Se -3.38 0.02 1.65", "Se 1.69 2.94 1.65", "Se -1.69 2.94 1.65"]}, {"charge": 0, "method": "HSE06", "net_spin_μB": 3, "structure": "One Sb lies 3.53 Å beyond the sheet's outer plane of atoms, in a hollow, with 3 Se at 4.03 Å. No covalent bond's length joins the Sb to the sheet.", "largest_moments_μB": ["Sb 2.83"], "Bader_charges_e": ["Sb +0.03"], "one_electron_levels_in_the_gap_eV": {"HSE06": [], "r²SCAN+rVV10 with spin–orbit coupling": []}, "nearest_atoms": ["Sb 0.00 0.00 5.17", "Se 1.68 0.97 1.64", "Se -1.68 0.97 1.64", "Se 0.00 -1.94 1.64", "Se 0.00 3.87 1.64", "Se 3.35 -1.94 1.64", "Se -3.36 -1.94 1.64"], "next_states_found": [{"higher_by_eV": {"HSE06": 0.31}, "net_spin_μB": 1, "structure": "One Sb lies 2.51 Å beyond the sheet's outer plane of atoms, in line with a site of Se along the normal, with 1 Se at 2.56 Å."}]}], "lowest_neutral_shapes_of_the_search": [{"method": "r²SCAN+rVV10, roughly, in the small cell", "above_the_lowest_eV": 0.0, "net_spin_μB": 3, "structure": "One Sb lies 3.11 Å beyond the sheet's outer plane of atoms, in a hollow, with 3 Se at 3.66 and 3.68 (×2) Å. No covalent bond's length joins the Sb to the sheet."}, {"method": "r²SCAN+rVV10, roughly, in the small cell", "above_the_lowest_eV": 0.18, "net_spin_μB": 1, "structure": "One Sb lies 2.49 Å beyond the sheet's outer plane of atoms, in line with a site of Se along the normal, with 1 Se at 2.54 Å."}, {"method": "r²SCAN+rVV10, roughly, in the small cell", "above_the_lowest_eV": 0.42, "net_spin_μB": 1, "structure": "One Sb lies 2.81 Å beyond the sheet's outer plane of atoms, in a hollow, with 3 Se at 3.39, 3.41 and 3.43 Å."}], "run_times": ["r²SCAN+rVV10 single point in our DFT code (48 atoms): 22 s on 4 vCPUs (AMD EPYC).", "r²SCAN+rVV10 rough relaxations of the search, up to eight in turn, in our DFT code, 22 runs (49 atoms): 88 to 9,604 s each on 4 vCPUs (AMD EPYC 9755).", "relaxations with a learned potential, and not DFT (49 atoms): 3 s on one shared H100.", "r²SCAN+rVV10 single point in our DFT code, 5 runs (108 to 109 atoms): 34 to 211 s each on 16 vCPUs (AMD EPYC, AMD EPYC 9755).", "r²SCAN+rVV10 relaxation in our DFT code, 11 runs (109 atoms): 116 to 11,554 s each on 16 vCPUs (AMD EPYC 9755, Intel Xeon 6975P-C, Intel Xeon Platinum 8488C).", "HSE06 single point in our DFT code (108 atoms): 14 s on one H200.", "HSE06 relaxation in our DFT code, 8 runs (109 atoms): 14 to 37 s each on one H100.", "HSE06 search for a lower electronic state in our DFT code, 3 runs (109 atoms): 40 to 60 s each on one H100.", "r²SCAN+rVV10 search for a lower electronic state in our DFT code, 3 runs (109 atoms): 366 to 930 s each on 16 vCPUs (AMD EPYC 9755).", "screened hybrid single point in our DFT code (108 atoms): 32 s on one H200.", "screened hybrid single point with a search for a lower electronic state in our DFT code, 3 runs (109 atoms): 48 to 100 s each on one H100.", "rev-vdW-DF2 single point in our DFT code (108 atoms): 33 s on 16 vCPUs (AMD EPYC).", "rev-vdW-DF2 relaxation with a search for a lower electronic state in our DFT code, 3 runs (109 atoms): 174 to 458 s each on 16 vCPUs (AMD EPYC 9755).", "r²SCAN+rVV10 spin–orbit single point in our DFT code (108 atoms): 16 s on one H200.", "r²SCAN+rVV10 spin–orbit single point with a search for a lower electronic state in our DFT code, 3 runs (109 atoms): 26 to 60 s each on one H100."]}